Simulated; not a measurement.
{"formula": "ScMgAuZn", "space_group": "F-43m", "property": "plasma frequency and Fermi velocity", "method": {"name": "r²SCAN", "program": "The DFT code and BoltzTraP2 26.3.1", "known_error": "In our tests on 28 metals, its plasma frequencies missed the measured ones by 13% in the median and were mostly too high, most of all in the magnets Fe and FeSn, at 1.7 and 2.6 times the measured."}, "notes": ["BoltzTraP2 interpolated the bands from 104 irreducible k-points. The sums over the Fermi surface are at 300 K, without spin–orbit coupling. The plasma frequency is Drude's, unscreened. All electrons are taken to have one mean free path λ, which isn't calculated. Correlations that make electrons heavier are left out."], "values": {"plasma_frequency_eV": 5.58, "rms_fermi_velocity_1e5_m_per_s": 6.29, "resistivity_times_mean_free_path_1e-16_ohm_m2": 11.1}, "structure": {"cell": {"a": 6.588}, "sites": [["Sc", "4a", 0, 0, 0], ["Mg", "4b", 0.5, 0.5, 0.5], ["Au", "4c", 0.25, 0.25, 0.25], ["Zn", "4d", 0.75, 0.75, 0.75]], "relaxed_in": "r²SCAN", "starting_structure": "a calculated one from the Alexandria database"}, "ground_state": {"method": "r²SCAN", "program": "dft", "energy_above_hull_meV_per_atom": 0, "magnetic_order": "none"}, "notes_on_the_results": {"notes": ["On their own k-mesh, these sums have 0.54 states per eV and atom at the Fermi level."]}, "run_times": {"this_property": ["r²SCAN single point with band energies, 3 runs (4 atoms, 9×9×9 k-mesh): from 6 s (bands at 104 k-points) to 9 s (bands at 320 k-points) on 4 vCPUs (AMD EPYC), summing to 23 s.", "BoltzTraP2, band interpolation and Boltzmann transport, 2 runs (4 atoms, 3 bands): 9 s (45 irreducible k-points) and 9 s (104 irreducible k-points) on 4 vCPUs (Intel Xeon).", "Together these used 2.7 vCPU-minutes."]}}